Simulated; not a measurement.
{"formula": "AgSnF5", "space_group": "C2/c", "property": "relaxed structure and formation energy", "method": {"name": "r²SCAN", "program": "dft", "known_error": "On oxides and halides in our tests, it missed measured formation enthalpies by 0.07 eV per atom and volumes by 1% on average. Its competing phases and elements may have used any of our builds. Put on one zero, their energies agreed within 0.13 meV per atom in nine of ten, but about one magnetic run in fifty ended in another state."}, "notes": ["The values with spin–orbit coupling rest on a further run, with no atom moved. All the others leave it out.", "The hull is built from a list of measured and predicted phases of these elements, in the same method. Most of those were relaxed by a learned potential and then loosely by DFT, which in a few left the potential's cell as it was.", "In our tests the cohesive energies of 22 transition metals missed by 0.4 eV per atom on average, and a compound carries its elements' errors in proportion.", "A label such as F1 counts that element's sites, in the structure's order.", "The formation energy is relative to fcc Ag, grey Sn and F₂ molecules.", "r²SCAN puts Cu's and Ag's filled d levels too high, so such a compound's gap is typically 1 to 2 eV too narrow, and can close."], "caution": "Some of these results are doubtful; see the notes after them.", "values": {"formation_energy_eV_per_atom": -2.263, "energy_above_hull_meV_per_atom": 2, "cohesive_energy_eV_per_atom": 3.77, "band_gap_eV": 1.84, "gap_is_direct": true, "least_direct_gap_eV": 1.84, "density_g_per_cm3": 4.62, "volume_Å3_per_atom": 16.5, "magnetic_order": "none", "formation_energy_with_spin_orbit_eV_per_atom": -2.258, "band_gap_with_spin_orbit_eV": 1.76, "least_direct_gap_with_spin_orbit_eV": 1.76, "dimensions_of_bonding": 3, "is_polar": false, "nearest_neighbours_Å": {"Sn–F": 1.94, "Ag–F": 2.34}, "neighbours": {"Ag": "6 F (2 at 2.34, 2 at 2.48 and 2 at 2.60 Å) [1 more F at 3.06 Å]", "Sn": "6 F (2 at 1.94, 2 at 1.95 and 2 at 2.05 Å) [SnF₆ octahedron]", "F1": "2 Sn at 2.05 Å (169° apart)", "F2": "1 Sn at 1.95 Å and 2 Ag at 2.48 and 2.60 Å", "F3": "1 Sn at 1.94 Å and 1 Ag at 2.34 Å (Sn–F–Ag 160°)"}, "shortest_distances_of_other_pairs_Å": {"Ag–Sn": 3.85}, "lowest_mixture_of_other_formulas": [{"formula": "Ag2SnF6", "space_group": "C2/m", "share_of_atoms": 0.643, "formation_energy_eV_per_atom": -2.068, "structure_is_from": "our own calculations"}, {"formula": "SnF4", "space_group": "I4/mmm", "share_of_atoms": 0.357, "formation_energy_eV_per_atom": -2.623, "structure_is_from": "the Materials Project"}], "energy_above_that_mixture_meV_per_atom": 2}, "structure": {"cell": {"a": 9.198, "b": 6.723, "c": 8.168, "beta": 113.83}, "sites": [["Ag", "4e", 0, 0.4852, 0.25], ["Sn", "4a", 0, 0, 0], ["F", "4e", 0, 0.0305, 0.25], ["F", "8f", 0.0453, 0.2842, 1.003], ["F", "8f", 0.2248, 0.0605, 0.6089]], "relaxed_in": "r²SCAN", "before_relaxation": {"source": "a calculated one from the Alexandria database", "space_group": "C2/c", "cell": {"a": 9.679, "b": 7.051, "c": 8.33, "beta": 116.7}, "sites": [["Ag", "4e", 0, 0.4956, 0.25], ["Sn", "4a", 0, 0, 0], ["F", "4e", 0, 0.0086, 0.25], ["F", "8f", 0.0029, 0.2817, 0.9967], ["F", "8f", 0.2276, 0.0043, 0.618]]}}, "notes_on_the_results": {"notes": ["A learned potential took the relaxation's first steps, and DFT finished it. Its relaxation looked for no distortion of lower symmetry, except any that an order of spins or orbitals brings. A separate calculation of its harmonic phonons, in the same method, gave an imaginary mode. That may mean that the crystal would distort at 0 K. These values are for the structure as given.", "Through its 6 F, Ag shares edges with 2 Ag, and corners with 6 Sn. Through its 6 F, Sn shares corners with 6 Ag and 2 Sn (Sn–F–Sn 169°).", "Another structure of this formula, one from our own calculations in space group C2/m, lies 5 meV per atom below the crystal, which counts as a tie, and its volume is about 3% smaller.", "No moments survive from a start with parallel spins.", "The band gap is direct, at Γ."]}, "run_times": {"relaxation_and_ground_state": ["The learned potential PET-MAD, first guess at the structure, which DFT may not use (14 atoms): 14 s on 4 vCPUs (AMD EPYC).", "r²SCAN single point, 2 runs (14 atoms): 7 s (30 k-points) and 14 s (45 k-points, spin-polarised) on 4 vCPUs (AMD EPYC).", "r²SCAN relaxation, 2 runs (14 atoms): 12 s (180 k-points, 2 steps) and 16 s (45 k-points, 14 steps) on 16 vCPUs (AMD EPYC).", "r²SCAN single point with band energies (14 atoms, 48 k-points, bands at 100 k-points): 7 s on 16 vCPUs (AMD EPYC).", "r²SCAN single point with band energies (14 atoms, 48 k-points, bands at 5 k-points): 7 s on 4 vCPUs (AMD EPYC).", "r²SCAN+SOC single point with band energies (14 atoms, 30 k-points, bands at 10 k-points): 9 s on 16 vCPUs (AMD EPYC).", "Together these used 15 vCPU-minutes."]}}